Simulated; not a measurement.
{"formula": "Ba2CoTiO6", "space_group": "C2/m", "property": "relaxed structure and formation energy", "method": {"name": "r²SCAN+U (U = 2.3 eV on Co and 1.4 eV on Ti)", "program": "dft", "known_error": "On oxides and halides with a U in our tests, it missed measured formation enthalpies by 0.03 eV per atom and volumes by 1% on average. Its competing phases and elements may have used one too. Put on one zero, their energies agreed within 0.13 meV per atom in nine of ten, but about one magnetic run in fifty ended in another state."}, "notes": ["A learned potential took the relaxation's first steps, and DFT finished it. No distortion of lower symmetry was looked for, except any that an order of spins or orbitals brings, so the crystal may be unstable against one.", "The hull is built from a list of measured and predicted phases of these elements, in the same method. Most of those were relaxed by a learned potential and then loosely by DFT, which in a few left the potential's cell as it was.", "The energies of the metals with a U, and of O₂, F₂ and Cl₂, each have a shift that is fitted to measured formation enthalpies.", "A label such as Ba1 counts that element's sites, in the structure's order.", "The formation energy is relative to bcc Ba, Co's fitted energy, Ti's fitted energy and O₂'s fitted energy.", "Our list of phases has no other structure of this formula, so none was compared.", "Its gap is called direct or indirect in the zone of the magnetic cell, which is twice as large as the crystal's primitive cell and folds its bands.", "In our tests on oxides, the gap in r²SCAN with a U missed measured ones by 0.5 eV on average, and was about as often too wide as too narrow.", "r²SCAN+U can choose the wrong magnetic order, or give one to a crystal that really has none.", "With a U, an order of the d orbitals can distort a crystal far more than it really does."], "caution": "Some of these results are doubtful; see the notes after them.", "values": {"formation_energy_eV_per_atom": -2.646, "energy_above_hull_meV_per_atom": 38, "band_gap_eV": 0.86, "gap_is_direct": false, "least_direct_gap_eV": 0.89, "density_g_per_cm3": 5.95, "volume_Å3_per_atom": 13.33, "magnetic_order": "antiferromagnetic", "kind_of_order_is_decided_in_this_method": false, "net_moment_μB_per_formula_unit": 0.0, "dimensions_of_bonding": 3, "is_polar": false, "nearest_neighbours_Å": {"Ti–O": 1.84, "Co–O": 1.85, "Ba–O": 2.84}, "neighbours": {"Ba1 and Ba2": "12 O at 2.84 to 3.13 Å", "Co1": "6 O (2 at 1.91 and 4 at 2.09 Å) [CoO₆ octahedron]", "Co2": "6 O (4 at 1.85 and 2 at 1.87 Å) [CoO₆ octahedron, angles 86 to 94°]", "Ti": "6 O at 1.84 to 2.12 Å [TiO₆ octahedron, uneven bonds, angles 74 to 100°]", "O1, O2 and O3": "1 Co at 1.87 to 2.09 Å, 1 Ti at 1.84 to 2.04 Å (Co–O–Ti 84 to 175°) and 4 Ba at 2.84 to 3.13 Å", "O4": "1 Co at 1.85 Å, 1 Ti at 2.12 Å (Co–O–Ti 83°) and 4 Ba (3 at 2.86 and 1 at 2.88 Å)"}, "shortest_distances_of_other_pairs_Å": {"Co–Ti": 2.63, "Ba–Ti": 3.37, "Ba–Co": 3.44, "Ba–Ba": 3.91}, "lowest_mixture_of_other_formulas": [{"formula": "BaCoO3", "space_group": "P6_3/mmc", "share_of_atoms": 0.5, "formation_energy_eV_per_atom": -1.956, "structure_is_from": "the Materials Project"}, {"formula": "BaTiO3", "space_group": "R3m", "share_of_atoms": 0.5, "formation_energy_eV_per_atom": -3.412, "structure_is_from": "the Materials Project"}], "energy_above_that_mixture_meV_per_atom": 38}, "structure": {"cell": {"a": 9.868, "b": 5.779, "c": 9.997, "beta": 110.73}, "sites": [["Ba", "4i", 0.1274, 0, 0.388], ["Ba", "4i", 0.2883, 0, 0.8565], ["Co", "2a", 0, 0, 0], ["Co", "2d", 0, 0.5, 0.5], ["Ti", "4i", 0.4051, 0, 0.2187], ["O", "4i", 0.1973, 0, 0.1265], ["O", "4i", 0.3956, 0, 0.6243], ["O", "8j", 0.0517, 0.2566, 0.8782], ["O", "8j", 0.1168, 0.2795, 0.6207]], "relaxed_in": "r²SCAN+U (U = 2.3 eV on Co and 1.4 eV on Ti)", "before_relaxation": {"source": "a calculated one from the Alexandria database", "space_group": "R-3m", "cell": {"a": 5.742, "c": 28.008}, "sites": [["Ba", "6c", 0, 0, 0.1284], ["Ba", "6c", 0, 0, 0.2861], ["Co", "3a", 0, 0, 0], ["Co", "3b", 0, 0, 0.5], ["Ti", "6c", 0, 0, 0.405], ["O", "18h", 0.1478, 0.8522, 0.4587], ["O", "18h", 0.1652, 0.8348, 0.0399]]}}, "notes_on_the_results": {"notes": ["The crystal's relaxation began in space group R-3m with 20 atoms in the primitive cell, and didn't keep that symmetry.", "Through its 12 O, Ba1 shares faces with 7 Ba, 4 Co and 3 Ti, and corners with 9 Ba and 3 Ti. Through its 12 O, Ba2 shares faces with 7 Ba, 3 Co and 4 Ti, and corners with 9 Ba and 3 Co. Through its 6 O, Co1 shares faces with 8 Ba, and corners with 6 Ti. Through its 6 O, Co2 shares faces with 6 Ba and 2 Ti, and corners with 6 Ba. Through its 6 O, Ti shares faces with 7 Ba and 1 Co, and corners with 3 Ba and 3 Co.", "Occupations of the d shells' natural orbitals, out of 1 for each spin, with U = 2.3 eV on Co and 1.4 eV on Ti: Co1, majority 1.00 × 3, 0.99 × 2 and minority 0.99, 0.37, 0.20, 0.17, 0.16; Co2, majority 1.00 × 2, 0.99, 0.67, 0.66 and minority 0.99, 0.55, 0.52, 0.31, 0.30; Ti, majority 0.30, 0.28, 0.20, 0.19, 0.18 and minority 0.28 × 2, 0.20, 0.19 × 2.", "The electrons with a U may settle in several states, and this is the lowest that a search found in this cell. The orbitals with a U have less symmetry than the starting structure, and the atoms were free to follow."]}, "run_times": {"relaxation_and_ground_state": ["The learned potential PET-OMat, first guess at the structure, which DFT may not use (20 atoms): 8 s on 4 vCPUs (Intel Xeon).", "r²SCAN+U single point, 2 runs (20 atoms, 32 k-points, spin-polarised): 28 to 41 s each on 4 vCPUs (AMD EPYC).", "r²SCAN+U single point, 30 runs: from 11 s (20 atoms, 75 k-points, light settings) to 68 s (40 atoms, 54 k-points, spin-polarised, light settings) on 16 vCPUs (AMD EPYC), summing to 17 min.", "r²SCAN+U search for the lowest filling of the orbitals, 3 runs (20 atoms, spin-polarised, light settings): from 5.9 min (12 k-points) to 14 min (16 k-points) on 4 vCPUs (AMD EPYC), summing to 29 min.", "r²SCAN+U search for the lowest filling of the orbitals (40 atoms, 8 k-points, spin-polarised, light settings): 39 s on 16 vCPUs (AMD EPYC).", "r²SCAN+U relaxation, 9 runs (spin-polarised): from 53 s (20 atoms, 168 k-points, 2 steps) to 4.6 min (40 atoms, 84 k-points, 7 steps) on 16 vCPUs (AMD EPYC), summing to 20 min.", "r²SCAN+U single point with band energies, 2 runs (40 atoms, 80 k-points, spin-polarised): 95 s (bands at 29 k-points) and 3.7 min (bands at 169 k-points) on 16 vCPUs (AMD EPYC).", "Together these used 13 vCPU-hours."]}}